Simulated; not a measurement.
{"material": "amorphous Ta₀.₈Mg₀.₂O₂.₂ on SiGe₃", "family": "amorphous insulators on silicon, germanium and other cubic channels", "design": {"channel": "SiGe3", "host": "Ta", "guest": "Mg", "share": 0.2, "nitrogen": 0}, "what": "one cell of amorphous Ta₀.₈Mg₀.₂O₂.₂", "formula": "Mg6Ta24O66", "method": "Quenched from the melt with the learned potential PET-MAD, which also gave the vibrations, and relaxed with its cell in r²SCAN (our DFT code). The gap with vibrations is from one snapshot, so its difference from the gap at rest is noisy. A gap is at Γ. It passes over one filled level for every 20 anions, and up to as many empty ones that are spread over fewer than ten atoms. The optical permittivity is from r²SCAN in VASP.", "check_against_measurements": {"summary": "This method failed its check, against internal photoemission from one group on 12 channels and photoemission from seven groups on silicon. Between channels, a change in the insulator's conduction edge over the channel's valence edge was 0.68 eV off (root mean square), where 0.5 was allowed and predicting no change gives 0.70. A change of insulator was 0.69 eV off for electrons, against 0.64, and 0.87 for holes, against 0.92. Without silica, both were about twice as far off as predicting no change. Against internal photoemission, the conduction edges of insulators other than silica lay 0.5 eV too low on silicon, on average, and 0.5 eV too high on germanium. Barriers for holes were 0.7 eV too high on average, and Al₂O₃'s and HfO₂'s on silicon 0.9 to 2.3 eV too high. Nine of the alloy channels weren't compared, SiGe among them. The channel's gap, which the barrier for electrons subtracts, is unchecked, as are the density, the permittivity and the bonds.", "properties": {}}, "caveats": ["By our own rule, a cell is partly crystallised if its cations' strongest Bragg peak is over half a perfect crystal's. Glassy ones have 0.15 to 0.4 of it, and some lie between.", "The hybrid's gaps of these glasses can miss those of real films by about 2 eV either way. Silica's is 9.9 eV against a measured 8.9 (Afanas'ev and Stesmans, 2000)."], "quench_ps": 13.8, "partly_crystallised": false, "density_g_cm3": 6.024, "optical_permittivity_zz": 3.509, "gap_ev": {"r2scan": 4.191, "hse06": 5.293, "dielectric_dependent_pbe0": 6.399, "dielectric_dependent_pbe0_with_vibrations": 6.235}, "cations": {"Mg": {"anions_around": 4.333, "median_bond_angstrom": 2.002}, "Ta": {"anions_around": 5.583, "median_bond_angstrom": 1.968}}, "largest_force_left_ev_angstrom": 0.033, "structure_from_learned_potential": {"lattice_angstrom": [[11.495, 0.0, 0.0], [0.0, 11.495, 0.0], [0.0, 0.0, 11.495]], "sites_fractional": [["Ta", 0.8405, 0.3327, 0.1584], ["Ta", 0.9788, 0.8814, 0.4766], ["O", 0.5022, 0.7752, 0.5813], ["Mg", 0.8245, 0.3456, 0.4753], ["O", 0.8783, 0.9994, 0.63], ["O", 0.529, 0.2751, 0.688], ["O", 0.7579, 0.1405, 0.7664], ["Ta", 0.3077, 0.4701, 0.5], ["O", 0.4567, 0.4569, 0.6], ["O", 0.1676, 0.5285, 0.8974], ["O", 0.2956, 0.7775, 0.2525], ["O", 0.2521, 0.7238, 0.6874], ["Ta", 0.6733, 0.2038, 0.9073], ["O", 0.8626, 0.6661, 0.2378], ["O", 0.3345, 0.6193, 0.0559], ["O", 0.417, 0.5577, 0.865], ["O", 0.688, 0.2572, 0.5248], ["O", 0.0114, 0.5457, 0.6805], ["O", 0.078, 0.8396, 0.3544], ["O", 0.5416, 0.1406, 0.9404], ["Mg", 0.5888, 0.7089, 0.7132], ["O", 0.153, 0.2109, 0.541], ["Ta", 0.0257, 0.121, 0.5881], ["O", 0.8179, 0.6136, 0.0025], ["Ta", 0.2158, 0.243, 0.3856], ["O", 0.73, 0.4586, 0.1618], ["Ta", 0.0385, 0.0795, 0.2681], ["O", 0.3871, 0.4895, 0.3113], ["O", 0.9352, 0.949, 0.2135], ["O", 0.8111, 0.8683, 0.4286], ["Mg", 0.7538, 0.1198, 0.5917], ["Ta", 0.3427, 0.7652, 0.5577], ["Ta", 0.5522, 0.8858, 0.2042], ["Ta", 0.8652, 0.6226, 0.6281], ["O", 0.3589, 0.3061, 0.4797], ["O", 0.6829, 0.8025, 0.1568], ["O", 0.6028, 0.0397, 0.1957], ["Ta", 0.8934, 0.0044, 0.0574], ["O", 0.0847, 0.2431, 0.2832], ["O", 0.9597, 0.7342, 0.5507], ["O", 0.7738, 0.0473, 0.9536], ["Ta", 0.5339, 0.301, 0.5233], ["Ta", 0.3458, 0.4548, 0.9889], ["Ta", 0.4659, 0.7002, 0.9688], ["O", 0.2144, 0.4106, 0.0783], ["O", 0.0509, 0.7223, 0.8155], ["O", 0.9655, 0.4243, 0.0969], ["Ta", 0.736, 0.639, 0.1501], ["O", 0.8402, 0.3094, 0.3123], ["O", 0.1277, 0.5902, 0.2135], ["O", 0.4954, 0.7782, 0.8346], ["O", 0.0849, 0.9546, 0.5745], ["O", 0.401, 0.9873, 0.2595], ["Ta", 0.5015, 0.4228, 0.767], ["Ta", 0.665, 0.8483, 0.4956], ["O", 0.9655, 0.0543, 0.4165], ["O", 0.9067, 0.2242, 0.5607], ["O", 0.5118, 0.1561, 0.4275], ["O", 0.7244, 0.7307, 0.605], ["O", 0.5637, 0.838, 0.3619], ["O", 0.3368, 0.217, 0.2679], ["Mg", 0.2958, 0.6139, 0.2331], ["O", 0.8275, 0.6281, 0.7935], ["Ta", 0.9139, 0.7291, 0.911], ["Ta", 0.0917, 0.5269, 0.0747], ["O", 0.5664, 0.2801, 0.2235], ["O", 0.6458, 0.9862, 0.563], ["O", 0.7501, 0.2531, 0.0461], ["O", 0.6089, 0.5477, 0.7499], ["O", 0.2326, 0.497, 0.6405], ["O", 0.6355, 0.3682, 0.8699], ["O", 0.9959, 0.0145, 0.9372], ["O", 0.4627, 0.8273, 0.0792], ["O", 0.1521, 0.9842, 0.1838], ["O", 0.1876, 0.0736, 0.3732], ["Ta", 0.5349, 0.4515, 0.2524], ["Mg", 0.991, 0.773, 0.1968], ["Mg", 0.7076, 0.534, 0.8909], ["O", 0.3183, 0.6379, 0.4623], ["O", 0.8195, 0.5018, 0.5414], ["O", 0.0159, 0.1218, 0.7522], ["O", 0.934, 0.1527, 0.1434], ["O", 0.8839, 0.8354, 0.0398], ["O", 0.0322, 0.6772, 0.0302], ["O", 0.58, 0.4154, 0.4084], ["Ta", 0.1457, 0.6006, 0.7515], ["Ta", 0.8834, 0.0256, 0.7967], ["O", 0.8608, 0.8619, 0.8179], ["Ta", 0.4869, 0.1491, 0.2708], ["O", 0.3818, 0.3505, 0.8648], ["Ta", 0.253, 0.9189, 0.3025], ["O", 0.2968, 0.8894, 0.4704], ["O", 0.1823, 0.4114, 0.4137], ["O", 0.604, 0.6282, 0.0033], ["O", 0.4657, 0.4287, 0.0921], ["O", 0.5929, 0.605, 0.2425]]}, "structure_after_r2scan": {"lattice_angstrom": [[11.599, -0.007, 0.012], [-0.007, 11.359, -0.108], [0.012, -0.108, 11.6]], "sites_fractional": [["Ta", 0.8433, 0.3278, 0.1573], ["Ta", 0.9709, 0.8954, 0.4974], ["O", 0.5029, 0.7906, 0.5906], ["Mg", 0.8291, 0.3496, 0.4745], ["O", 0.881, 0.0032, 0.6361], ["O", 0.5549, 0.2729, 0.6733], ["O", 0.7653, 0.1442, 0.7761], ["Ta", 0.3205, 0.4736, 0.4972], ["O", 0.4658, 0.4531, 0.5989], ["O", 0.1735, 0.5191, 0.8768], ["O", 0.2531, 0.7688, 0.2476], ["O", 0.2529, 0.7299, 0.6812], ["Ta", 0.6767, 0.2019, 0.9145], ["O", 0.8528, 0.6696, 0.2445], ["O", 0.3296, 0.5992, 0.0446], ["O", 0.425, 0.5468, 0.8589], ["O", 0.6933, 0.2489, 0.4976], ["O", 0.0151, 0.5482, 0.6704], ["O", 0.0555, 0.8575, 0.3624], ["O", 0.5436, 0.1376, 0.9305], ["Mg", 0.587, 0.714, 0.7177], ["O", 0.1547, 0.2252, 0.5461], ["Ta", 0.0279, 0.1379, 0.5945], ["O", 0.8132, 0.633, 0.0049], ["Ta", 0.2153, 0.2476, 0.3888], ["O", 0.7326, 0.4582, 0.1577], ["Ta", 0.027, 0.089, 0.2822], ["O", 0.3839, 0.4904, 0.302], ["O", 0.9037, 0.9766, 0.2281], ["O", 0.8087, 0.8748, 0.4384], ["Mg", 0.7561, 0.1312, 0.6012], ["Ta", 0.3455, 0.7754, 0.5584], ["Ta", 0.5499, 0.8742, 0.2087], ["Ta", 0.8659, 0.6275, 0.6336], ["O", 0.3641, 0.3048, 0.4758], ["O", 0.6831, 0.804, 0.1524], ["O", 0.5855, 0.0317, 0.188], ["Ta", 0.8998, 0.0141, 0.061], ["O", 0.0804, 0.251, 0.2942], ["O", 0.9588, 0.7443, 0.5622], ["O", 0.779, 0.0448, 0.9595], ["Ta", 0.5411, 0.2946, 0.5106], ["Ta", 0.3526, 0.4347, 0.9754], ["Ta", 0.465, 0.6865, 0.9697], ["O", 0.2154, 0.373, 0.034], ["O", 0.0585, 0.7254, 0.8143], ["O", 0.9589, 0.408, 0.0711], ["Ta", 0.7333, 0.6342, 0.1512], ["O", 0.8493, 0.3195, 0.3112], ["O", 0.1373, 0.5385, 0.1924], ["O", 0.4968, 0.7759, 0.8459], ["O", 0.0875, 0.9705, 0.582], ["O", 0.3865, 0.9751, 0.2576], ["Ta", 0.5176, 0.4189, 0.759], ["Ta", 0.6636, 0.8558, 0.5061], ["O", 0.9585, 0.071, 0.433], ["O", 0.9043, 0.2397, 0.5786], ["O", 0.5058, 0.1448, 0.4229], ["O", 0.7252, 0.7388, 0.6145], ["O", 0.5683, 0.8424, 0.368], ["O", 0.327, 0.2114, 0.2672], ["Mg", 0.2879, 0.607, 0.2159], ["O", 0.841, 0.6261, 0.7986], ["Ta", 0.9283, 0.7297, 0.9177], ["Ta", 0.0961, 0.4962, 0.0505], ["O", 0.5553, 0.2732, 0.2273], ["O", 0.648, 0.9959, 0.5742], ["O", 0.7375, 0.2437, 0.0631], ["O", 0.6191, 0.5509, 0.7503], ["O", 0.2419, 0.5013, 0.6326], ["O", 0.6471, 0.366, 0.8688], ["O", 0.0006, 0.0318, 0.9408], ["O", 0.4539, 0.7987, 0.098], ["O", 0.1279, 0.9878, 0.189], ["O", 0.1775, 0.076, 0.3775], ["Ta", 0.5289, 0.4492, 0.2469], ["Mg", 0.9507, 0.8071, 0.2265], ["Mg", 0.7153, 0.5379, 0.8901], ["O", 0.3393, 0.6424, 0.4659], ["O", 0.8168, 0.5067, 0.5454], ["O", 0.018, 0.1326, 0.7564], ["O", 0.9403, 0.1655, 0.1422], ["O", 0.9234, 0.8421, 0.053], ["O", 0.0344, 0.6445, 0.0129], ["O", 0.5751, 0.4182, 0.4027], ["Ta", 0.1481, 0.6022, 0.7424], ["Ta", 0.8916, 0.0317, 0.8036], ["O", 0.8747, 0.867, 0.8299], ["Ta", 0.4753, 0.1406, 0.2679], ["O", 0.402, 0.3367, 0.8497], ["Ta", 0.2363, 0.9171, 0.2996], ["O", 0.2872, 0.8859, 0.4613], ["O", 0.1923, 0.4184, 0.4138], ["O", 0.6022, 0.6166, 0.0038], ["O", 0.4645, 0.4149, 0.0875], ["O", 0.5862, 0.6049, 0.2367]]}, "run_times": ["r²SCAN and HSE06 on the channel's crystal in our DFT code (8 atoms): 227 s on 16 vCPUs (AMD EPYC).", "melt, quench and vibrations of the glass with PET-MAD, 6 runs (96 atoms): 1,979 to 2,067 s each on 4 vCPUs (AMD EPYC).", "r²SCAN relaxation of the glass in our DFT code, 6 runs (96 atoms): 147 to 316 s each on 16 vCPUs (AMD EPYC).", "levels of the glass in our DFT code, once with HSE06 and twice with dielectric-dependent PBE0, 6 runs (96 atoms): 260 to 437 s each on 16 vCPUs (AMD EPYC, Intel Xeon).", "melt and quench of the insulator on the channel with PET-MAD, 10 runs (232 atoms): 490 to 1,484 s each on 16 vCPUs (AMD EPYC, Intel Xeon).", "r²SCAN relaxation of the stack in our DFT code, 10 runs (232 atoms): 252 to 480 s each on 16 vCPUs (AMD EPYC, Intel Xeon)."]}